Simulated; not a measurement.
{"formula": "Sr3In3Al", "space_group": "C2/m", "property": "Bader charges", "method": {"name": "r²SCAN, with Bader's analysis of the density", "program": "our DFT code", "known_error": "In our tests on over 100 crystals, our DFT code's and VASP's mean charges of an element differed by 0.01 e in the median, and by about 0.3 e at most, in perchlorates, where our DFT code's match a calculation with all the electrons."}, "notes": ["Sites are numbered by element in the order of the structure's list, and are given only where an element's atoms differ by 0.05 e or more.", "A Bader charge is not an oxidation state: in a salt it's usually smaller, and in an alloy it also counts how the atoms share the space.", "Our own script averages the atoms' charges, and gives any maximum of the density on a bond between two like atoms of a non-metal or metalloid to those atoms.", "Electrons between the atoms, as in an electride, count as an atom's unless the density has a maximum there."], "values": {"mean_charges_e": {"Sr": 1.32, "In": -1.28, "Al": -0.13}, "charges_of_unlike_sites_e": {"In1": -1.06, "In2": -1.34, "In3": -1.43}, "mean_basin_volumes_Å3": {"Sr": 22.9, "In": 43.9, "Al": 26.3}}, "structure": {"cell": {"a": 12.243, "b": 4.769, "c": 16.558, "beta": 110.19}, "sites": [["Sr", "4i", 0.0297, 0, 0.3862], ["Sr", "4i", 0.1061, 0, 0.9211], ["Sr", "4i", 0.2469, 0, 0.2326], ["In", "4i", 0.3569, 0, 0.4623], ["In", "4i", 0.391, 0, 0.9226], ["In", "4i", 0.4604, 0, 0.7632], ["Al", "4i", 0.2643, 0, 0.6064]], "relaxed_in": "r²SCAN", "starting_structure": "a calculated one from the Alexandria database"}, "ground_state": {"method": "r²SCAN", "program": "our DFT code", "energy_above_hull_meV_per_atom": 15, "magnetic_order": "none"}, "run_times": {"this_property": ["Our DFT code, r²SCAN single point with Bader charges (14 atoms, 225 k-points): 22 s on 16 vCPUs (AMD EPYC)."]}}